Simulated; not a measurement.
{"series": "Guests making the same hops into vacancies of amorphous MoN, in which only the guest changes", "guest": "Mo", "host": "amorphous MoN", "what": "One Mo atom on a site of Mo, hopping into a vacancy of that site's element beside it. A real glass needn't diffuse by vacancies, which can close up, above all when it's warm.", "method": "Plane-wave PAW DFT in our DFT code, in neutral cells at the host's own lattice, with a Gaussian smearing of 0.1 eV and no vibrational terms. r²SCAN relaxed the atoms to about 0.025 eV/Å, and ran climbing-image elastic bands to 0.06, at the one k-point (¼, ¼, ¼) and without the program's default test that a top has only one unstable direction. Its energies are single points with a search for lower electronic states, on a shifted 2×2×2 mesh, with a smooth cutoff centred on 510 eV, and are extrapolated to no smearing. PBEsol and RPBE have the same structures, scaled to the host's volume in that functional, with no relaxation or search of their own, so a very low barrier can come out negative. They start from r²SCAN's state, or for a foreign guest from V to Ni afresh, with a moment on it.", "search": "The learned potential PET-MAD-S 1.6 tried 24 random vacancies, each with up to three of its nearest like atoms. 24 stayed open at both ends of a hop with a barrier, and each took its easiest such hop. r²SCAN ran 12 of them for the host's own atom, and these are among those that it confirmed. So they aren't a fair sample of all its sites, and probably favour that atom over a guest. A guest starts from that atom's band. The potential also relaxed three bowed paths for it, and r²SCAN ran the lowest that went another way, if that was about as low. Other neighbours' hops, and the vacancy's way back round the guest, weren't tried.", "definitions": "The substitution energy is that of exchanging a host atom for the guest, with both elements as reservoirs. It and the binding count from any lower state to which the host relaxed once its atom was put back (host_settled_by_eV). A vacancy's formation energy is against its own element too. The binding is positive where the guest makes the vacancy cheaper to form. The barrier is the path's top over its start. The activation over the host's own atom is the guest's barrier, less that atom's on the same hop and less the binding. An element's reference is its crystal, relaxed in each functional: body-centred cubic Mo. A rate is (kT/h) exp(−barrier/kT), with that prefactor assumed, for a guest that is already at the start. It ignores the hop back, and so is no rate of diffusion. Neighbours lie within 0.45 Å of the sum of the two covalent radii. Charges and volumes are Bader's, and are null where the program warned of unstable basins at or beside the guest, and for Be, whose charges proved erratic. Moments are Hirshfeld's, and in a host that is otherwise no magnet a small one on the cell alone may be an artefact. atoms_near lists those within 3.6 Å of the guest, by their x, y and z from it in Å. band is at the one k-point, and gives each image's distance of the guest from its start in Å, and its energy in eV. Of the other bands, an unfinished one was usually stopped as too high, so its top is no saddle, and one to no well ends under 0.05 eV below its top. band's_warnings are the program's own codes. estimated_change_at_a_relaxed_volume_eV comes from the pressures and the bulk modulus, and isn't included in any value.", "lab_check": "This sort of host hasn't been checked. In metallic glasses, changes between guests in the main method's mean activation over the host's own atom missed those in measured activation energies of diffusion by 105% of their size.", "known_errors": "Sites differ, and one guest's barriers in one host scatter by a median 60% of their mean. A missed path leaves a barrier too high. Twice as many bowed paths from another seed moved 48 barriers by a mean of 0.000 eV (0.0% of their mean size). Going from the one k-point to the mesh moved 1309 barriers of voids and vacancies by a mean of 0.05 eV (5% of their mean size), and a 3×3×3 mesh then moved 16 voids' barriers by a mean of 0.02 eV (1% of their mean size). VASP's r²SCAN, on the same structures, differed from 23 barriers by a mean of 0.005 eV (0.5% of their mean size). The test of a top's order left 13 voids' barriers unchanged, 12 of them in metallic glasses. Three more, in trial cells of nitrides, gave no comparison, as the repeat found a lower start. No larger cell was tried.", "the_host": {"cells": "3 periodic cells with no surface, chosen from four or five for a low energy and no strong Bragg peak, though so small a cell can be partly ordered or demixed. Learned potentials quenched them from the melt (NEP89, under 1 GPa, at about 400 K/ps; PET-MAD-S 1.6 at about 200 K/ps), with springs to keep hot anions from pairing. The learned PET-MAD-S 1.6 annealed each briefly and kept whichever of 430 or more local disturbances, swaps of unlike atoms among them, lowered it, and r²SCAN relaxed it to about zero stress. Such a glass can still settle further, and a deposited film can be more porous, less pure or crystalline.", "atoms_in_a_cell": {"Mo": 56, "N": 56}, "in_r²SCAN_without_spin": {"density_g_cm3": 7.95, "one_cell's_rough_bulk_modulus_GPa": 240, "states_at_the_Fermi_level_per_eV_and_atom": 0.39, "mean_Bader_charges_e": {"Mo": 1.4, "N": -1.4}}}, "over_the_hops": {"on_Mo_sites": {"barrier_eV": {"count": 4, "mean": {"r²SCAN": 1.27, "PBEsol": 1.31, "RPBE": 1.25}, "r²SCAN's_range": [0.97, 1.79], "r²SCAN's_standard_error": 0.18, "methods'_agreement_beyond_0.05_eV": {"on_each_member's_sign": {"agree": 4, "disagree": 0}, "on_each_pair's_order": {"agree": 3, "disagree": 1, "too_close_to_tell": 2}}}}}, "hops": [{"hop": 1, "cell": 1, "between_sites_of": "Mo", "barrier_eV": {"r²SCAN": 0.97, "PBEsol": 1.08, "RPBE": 1.12}, "end_over_start_eV": {"r²SCAN": -1.02, "PBEsol": -0.86, "RPBE": -0.83}, "vacancy's_formation_energy_with_no_guest_eV": {"PBEsol": 2.92, "RPBE": 2.32}, "log10_of_the_hop's_rate_per_s": {"100 °C": {"r²SCAN": -0.2, "PBEsol": -1.7, "RPBE": -2.2, "spread": 2.0}, "400 °C": {"r²SCAN": 5.9, "PBEsol": 5.1, "RPBE": 4.8, "spread": 1.1}}, "in_r²SCAN": {"at_the_start": {"neighbours": {"Mo": {"count": 9, "shortest_Å": 2.74, "mean_Å": 2.97}, "N": {"count": 4, "shortest_Å": 1.99, "mean_Å": 2.06}}, "charge_e": 1.3, "volume_Å³": 13.0, "moment_μB": 0.0, "atoms_near": "N 1.55 -0.69 -1.04; N -1.52 -1.31 -0.39; N 0.75 -1.22 1.53; N 0.33 2.02 -0.55; Mo 0.41 0.60 2.64; Mo -2.88 0.29 -0.05; Mo 2.65 -0.74 0.89; Mo -1.12 1.88 -1.92; Mo -0.80 -2.60 1.16; Mo 0.69 -0.15 -2.90; Mo 0.22 -2.50 -1.66; Mo -1.78 -0.97 -2.39; Mo 1.69 2.58 0.86; N 0.31 2.56 2.29; N -2.26 -1.56 2.16"}, "at_the_top": {"neighbours": {"Mo": {"count": 9, "shortest_Å": 2.58, "mean_Å": 3.07}, "N": {"count": 6, "shortest_Å": 2.09, "mean_Å": 2.29}}, "charge_e": 1.35, "volume_Å³": 12.8, "moment_μB": 0.0, "atoms_near": "N 0.76 -1.59 1.11; N 0.99 1.46 -1.17; N -0.98 -1.70 -0.86; N -1.76 1.14 -0.79; N 1.69 -1.21 -1.50; Mo 0.79 -0.07 2.45; N 0.54 1.84 1.72; Mo -2.65 -0.70 -0.27; Mo -0.72 1.30 -2.44; Mo 2.66 -1.22 0.47; Mo 2.11 2.16 0.52; Mo -1.95 -0.24 2.59; Mo -0.65 -3.17 0.73; N -2.14 -2.00 1.59; Mo 2.87 0.67 -1.71; Mo -1.51 -1.37 -2.80; N -3.28 0.77 1.19"}, "moving_most_across_the_top": "the guest", "at_the_end": {"neighbours": {"Mo": {"count": 10, "shortest_Å": 2.72, "mean_Å": 3.04}, "N": {"count": 4, "shortest_Å": 2.05, "mean_Å": 2.1}}, "charge_e": 1.16, "volume_Å³": 13.7, "moment_μB": 0.0}, "jump_Å": 2.88, "neighbours_left_behind": 9, "other_atoms_that_moved_over_1_Å": [], "band": [[0.0, 0.0], [0.1, 0.06], [0.2, 0.1], [0.2, 0.48], [0.7, 0.9], [1.2, 0.6], [1.4, 0.34], [1.9, 0.25], [2.3, -0.28], [2.6, -0.78], [2.9, -1.18]], "moved_with_spin": false, "rise_in_the_cell's_pressure_from_start_to_top_GPa": -0.34, "estimated_change_at_a_relaxed_volume_eV": {"barrier": -0.01}}}, {"hop": 2, "cell": 1, "between_sites_of": "Mo", "barrier_eV": {"r²SCAN": 1.17, "PBEsol": 1.1, "RPBE": 1.17}, "end_over_start_eV": {"r²SCAN": -0.48, "PBEsol": -0.49, "RPBE": -0.41}, "vacancy's_formation_energy_with_no_guest_eV": {"r²SCAN": 1.93, "PBEsol": 2.22, "RPBE": 1.52}, "log10_of_the_hop's_rate_per_s": {"100 °C": {"r²SCAN": -3.0, "PBEsol": -2.0, "RPBE": -2.9, "spread": 1.0}, "400 °C": {"r²SCAN": 4.4, "PBEsol": 4.9, "RPBE": 4.4, "spread": 0.5}}, "in_r²SCAN": {"at_the_start": {"neighbours": {"Mo": {"count": 5, "shortest_Å": 2.68, "mean_Å": 2.86}, "N": {"count": 6, "shortest_Å": 1.95, "mean_Å": 2.14}}, "charge_e": 1.77, "volume_Å³": 11.1, "moment_μB": 0.0}, "at_the_top": {"neighbours": {"Mo": {"count": 6, "shortest_Å": 2.88, "mean_Å": 3.03}, "N": {"count": 6, "shortest_Å": 1.88, "mean_Å": 2.21}}, "charge_e": 1.8, "volume_Å³": 12.0, "moment_μB": 0.0, "atoms_near": "N -1.76 0.61 0.29; N 1.83 0.76 -0.39; N 1.07 -1.75 0.74; N 0.14 1.20 1.94; N -0.50 0.64 -2.25; N -1.30 -1.91 -0.93; Mo -2.52 -1.28 0.57; Mo 0.87 2.07 -1.83; Mo 1.20 2.58 0.73; Mo -1.35 2.40 1.02; N 1.77 -1.48 -2.03; Mo 2.74 -1.36 -0.30; Mo 0.19 -2.73 -2.09; Mo -1.91 2.34 -1.95"}, "moving_most_across_the_top": "the guest", "at_the_end": {"neighbours": {"Mo": {"count": 7, "shortest_Å": 2.77, "mean_Å": 3.09}, "N": {"count": 5, "shortest_Å": 2.02, "mean_Å": 2.08}}, "charge_e": 1.77, "volume_Å³": 11.9, "moment_μB": 0.0}, "jump_Å": 2.46, "neighbours_left_behind": 7, "other_atoms_that_moved_over_1_Å": [], "band": [[0.0, 0.0], [0.4, 0.26], [0.9, 1.17], [1.3, 0.51], [1.8, 0.09], [2.0, 0.1], [2.2, 0.17], [2.5, -0.15], [2.5, -0.4]], "moved_with_spin": false, "rise_in_the_cell's_pressure_from_start_to_top_GPa": -0.76, "estimated_change_at_a_relaxed_volume_eV": {"barrier": -0.02}}}, {"hop": 3, "cell": 2, "between_sites_of": "Mo", "barrier_eV": {"r²SCAN": 1.79, "PBEsol": 1.87, "RPBE": 1.65}, "end_over_start_eV": {"r²SCAN": -0.15, "PBEsol": -0.07, "RPBE": -0.18}, "vacancy's_formation_energy_with_no_guest_eV": {"r²SCAN": 1.06, "PBEsol": 1.34, "RPBE": 0.83}, "log10_of_the_hop's_rate_per_s": {"100 °C": {"r²SCAN": -11.3, "PBEsol": -12.4, "RPBE": -9.4, "spread": 3.0}, "400 °C": {"r²SCAN": -0.3, "PBEsol": -0.8, "RPBE": 0.8, "spread": 1.6}}, "in_r²SCAN": {"at_the_start": {"neighbours": {"Mo": {"count": 8, "shortest_Å": 2.7, "mean_Å": 3.06}, "N": {"count": 4, "shortest_Å": 2.02, "mean_Å": 2.1}}, "charge_e": 1.23, "volume_Å³": 14.6, "moment_μB": 0.0, "atoms_near": "N -0.34 -1.81 0.83; N -0.64 0.53 -1.89; N -0.48 2.06 0.32; N 0.98 -1.47 -1.30; Mo 1.31 1.94 1.35; Mo -2.14 -1.13 1.43; Mo -2.50 -0.27 -1.46; Mo 0.29 2.62 -1.51; Mo -1.61 1.84 2.00; N -2.91 0.70 1.04; Mo -0.16 -1.30 -3.00; Mo 0.00 -3.20 -0.74; N 2.44 -1.72 1.37; Mo 2.73 -1.81 -0.55; N 1.98 1.86 -2.34"}, "at_the_top": {"neighbours": {"Mo": {"count": 7, "shortest_Å": 2.52, "mean_Å": 3.03}, "N": {"count": 4, "shortest_Å": 2.09, "mean_Å": 2.23}}, "charge_e": 1.16, "volume_Å³": 15.3, "moment_μB": 0.8, "cell's_moment_μB": 0.9, "moment's_size_in_each_method_μB": {"r²SCAN": 0.8, "PBEsol": 0.0, "RPBE": 0.0}, "atoms_near": "N 1.05 0.74 1.65; N 1.60 -1.42 0.11; N -0.77 1.98 -0.78; N -1.28 -2.00 -0.44; Mo 0.91 2.34 0.26; Mo 2.80 0.18 0.46; N 0.41 -1.29 -2.59; Mo -2.89 -0.90 0.26; Mo -2.13 2.07 0.70; Mo 0.18 -3.01 0.62; N 0.50 -1.82 2.49; Mo 2.10 -1.55 -1.79; N -2.12 -1.47 2.03; N -1.34 0.79 -3.12; Mo 0.05 2.18 2.73; N -3.41 0.94 -0.35; N 2.85 2.13 -0.16"}, "moving_most_across_the_top": "the guest", "at_the_end": {"neighbours": {"Mo": {"count": 9, "shortest_Å": 2.63, "mean_Å": 3.06}, "N": {"count": 5, "shortest_Å": 2.06, "mean_Å": 2.15}}, "charge_e": 1.3, "volume_Å³": 14.3, "moment_μB": 0.0}, "jump_Å": 2.44, "neighbours_left_behind": 8, "other_atoms_that_moved_over_1_Å": [], "band": [[0.0, 0.0], [0.1, 0.32], [0.2, 0.16], [0.2, 0.17], [0.5, 0.93], [1.1, 1.38], [1.2, 1.67], [1.4, 1.83], [1.9, 1.41], [2.4, 0.15], [2.4, -0.14]], "moved_with_spin": false, "rise_in_the_cell's_pressure_from_start_to_top_GPa": 0.44, "estimated_change_at_a_relaxed_volume_eV": {"barrier": 0.02}}}, {"hop": 4, "cell": 3, "between_sites_of": "Mo", "barrier_eV": {"r²SCAN": 1.16, "PBEsol": 1.19, "RPBE": 1.07}, "end_over_start_eV": {"r²SCAN": -0.18, "PBEsol": -0.42, "RPBE": -0.06}, "vacancy's_formation_energy_with_no_guest_eV": {"PBEsol": 1.6, "RPBE": 0.71}, "log10_of_the_hop's_rate_per_s": {"100 °C": {"r²SCAN": -2.7, "PBEsol": -3.2, "RPBE": -1.6, "spread": 1.6}, "400 °C": {"r²SCAN": 4.5, "PBEsol": 4.2, "RPBE": 5.1, "spread": 0.9}}, "in_r²SCAN": {"at_the_start": {"neighbours": {"Mo": {"count": 7, "shortest_Å": 2.63, "mean_Å": 2.9}, "N": {"count": 5, "shortest_Å": 1.94, "mean_Å": 2.17}}, "charge_e": 1.46, "volume_Å³": 12.3, "moment_μB": 0.0}, "at_the_top": {"neighbours": {"Mo": {"count": 7, "shortest_Å": 2.74, "mean_Å": 3.12}, "N": {"count": 4, "shortest_Å": 1.95, "mean_Å": 1.98}}, "charge_e": 1.69, "volume_Å³": 13.4, "moment_μB": 0.0, "atoms_near": "N 1.80 0.21 0.73; N -1.08 -1.56 0.51; N -0.32 -0.36 -1.91; N -0.86 1.17 1.42; Mo -2.26 -0.89 -1.27; Mo 0.84 1.11 2.48; Mo -2.31 -0.32 1.64; Mo -0.78 1.51 -2.69; N 0.61 -0.90 3.08; N 0.62 -3.11 -0.85; Mo -1.91 2.65 0.61; N -1.32 2.87 -1.24; Mo 2.40 -1.27 2.10; Mo -0.41 -2.53 2.35; N 2.27 2.67 -0.18"}, "moving_most_across_the_top": "the guest", "at_the_end": {"neighbours": {"Mo": {"count": 6, "shortest_Å": 2.54, "mean_Å": 3.08}, "N": {"count": 5, "shortest_Å": 2.0, "mean_Å": 2.07}}, "charge_e": 1.8, "volume_Å³": 12.1, "moment_μB": 0.0}, "jump_Å": 2.81, "neighbours_left_behind": 9, "other_atoms_that_moved_over_1_Å": [], "band": [[0.0, 0.0], [0.5, 0.64], [1.3, 1.13], [1.7, 0.89], [2.1, 0.41], [2.4, 0.29], [2.4, 0.37], [2.4, 0.1], [2.4, 0.31], [2.5, 0.09], [2.8, -0.14]], "moved_with_spin": false, "rise_in_the_cell's_pressure_from_start_to_top_GPa": 0.87, "estimated_change_at_a_relaxed_volume_eV": {"barrier": 0.0}}}], "run_times": ["r²SCAN relaxations and elastic bands in our DFT code, for a hop into a vacancy, 4 runs (111 atoms): 52 to 77 s each on one H100.", "searches for lower electronic states, and single points in r²SCAN, PBEsol and RPBE, in our DFT code, 6 runs (111 to 112 atoms): 28 to 104 s each on one H200.", "r²SCAN relaxation of an element's crystal in our DFT code (1 atoms): 9 s on 8 vCPUs (AMD EPYC).", "PBEsol relaxation of an element's crystal in our DFT code (1 atoms): 7 s on 8 vCPUs (AMD EPYC).", "RPBE relaxation of an element's crystal in our DFT code (1 atoms): 6 s on 8 vCPUs (AMD EPYC).", "searches for lower electronic states, and single points in r²SCAN, PBEsol and RPBE, in our DFT code (112 atoms): 51 s on one H100."]}